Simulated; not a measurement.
{"formula": "Mg3WO6", "space_group": "Pa-3", "property": "electric field gradients and quadrupole couplings", "method": {"name": "r²SCAN", "program": "dft", "known_error": "In our tests on 74 crystals, 83 quadrupole couplings of various elements lay typically 10% from the measured ones, and within 25% four times in five, though small ones can be far off."}, "notes": ["The gradients are for atoms at rest. Vzz is the tensor's principal value of largest size. A coupling is the size of eQVzz/h, for the isotope's tabulated quadrupole moment Q (Stone, IAEA, INDC(NDS)-0833, 2021). A site's number counts its element's sites in the structure's order.", "Spin–orbit coupling is left out, which can move the gradients at and beside W. In our tests it moved some heavy elements' by next to nothing, and Bi's in Bi₂Se₃ by over half.", "We haven't compared a gradient at W with measurement, so the known error doesn't cover it.", "The remaining notes are on the crystal's structure and ground state.", "In a wide-gap oxide of Ti, V, Nb, Ta, Mo or W, the gap in r²SCAN is typically 0 to 15% below the measured edge of absorption, by our tests.", "With spin–orbit coupling a gap in r²SCAN is usually too narrow, so it needn't be nearer the real one than the gap without."], "caution": "The crystal's structure or ground state is in some doubt; see the notes after the results.", "structure": {"cell": {"a": 9.819}, "sites": [["Mg", "24d", 0.0939, 0.2477, 0.3692], ["W", "8c", 0.379, 0.379, 0.379], ["O", "24d", 0.0435, 0.192, 0.5633], ["O", "24d", 0.0912, 0.7086, 0.6948]], "relaxed_in": "r²SCAN", "starting_structure": "a calculated one from the Materials Project"}, "values": {"sites": {"Mg": {"Vzz_1e21_V_per_m2": 3.07, "asymmetry": 0.48, "Vzz_axis": "at 87° to its shortest bond (to O)", "isotope": "25Mg", "quadrupole_coupling_size_MHz": 14.8, "highest_NQR_line_MHz": 4.26}, "W": {"Vzz_1e21_V_per_m2": 10.4, "asymmetry": 0.0}, "O1": {"Vzz_1e21_V_per_m2": 1.99, "asymmetry": 0.54, "isotope": "17O", "quadrupole_coupling_size_MHz": 1.23, "highest_NQR_line_MHz": 0.351}, "O2": {"Vzz_1e21_V_per_m2": 2.91, "asymmetry": 0.42, "isotope": "17O", "quadrupole_coupling_size_MHz": 1.8, "highest_NQR_line_MHz": 0.523}}}, "ground_state": {"method": "r²SCAN", "program": "dft", "energy_above_hull_meV_per_atom": 73, "magnetic_order": "none"}, "notes_on_the_results": {"notes": ["The remaining notes are on the crystal's structure and ground state.", "Another structure of this formula, one from Alexandria in space group R-3, lies 40 meV per atom below the crystal.", "The ground state's band edges weren't searched for again with spin–orbit coupling, so its gap with that may be too wide."]}, "run_times": {"this_property": ["r²SCAN single point with electric field gradients (80 atoms, 54 k-points): 21 s on 16 vCPUs (Intel Xeon)."]}}